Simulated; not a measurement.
{"formula": "AcBi2O4At", "space_group": "P4/mmm", "property": "effective masses", "method": {"name": "r²SCAN without spin–orbit coupling or phonons, as the bare bands' conductivity masses, averaged over each edge's carriers at 300 K", "program": "The DFT code and BoltzTraP2 26.3.1", "known_error": "In our tests on two lead chalcogenides, of whose gaps spin–orbit coupling takes much, masses without it were about four times the measured ones or more."}, "notes": ["A carrier's mass is the harmonic mean over directions.", "The distance to the next band is the least at one k-point, among the states within 0.1 eV of the edge.", "Values are capped at 50 mₑ. A heavier mass is only rough, and the interpolation's noise can make it far too light.", "The remaining notes are on the crystal's structure and ground state.", "Nearly all the compounds of At from which the hull is built are copies of like elements' compounds, so a missing competing phase is likelier than usual.", "Spin–orbit coupling, left out unless a result names it, is strong in At. In our r²SCAN tests it raised four astatides' formation energies by 0.2 eV per At atom, lowered KAtF₄'s by as much, and narrowed the astatides' gaps by up to 0.9 eV.", "The ground state's two gaps alone don't show whether spin–orbit coupling has inverted the bands.", "With spin–orbit coupling a gap in r²SCAN is usually too narrow, unless the bands are inverted, so it needn't be nearer the real one than the gap without."], "caution": "Some of these results are doubtful; see the notes after them.", "values": {"electron_mass_mₑ": 0.18, "electron_masses_by_direction_mₑ": {"in the ab plane": 0.13, "along c": 0.7}, "electron_density_of_states_mass_mₑ": 0.22, "effective_density_of_conduction_states_at_300_K_per_cm3": 2.6e+18, "conduction_bottom_at": "Γ", "distance_to_the_next_conduction_band_eV": 1.72, "hole_mass_mₑ": 0.61, "hole_masses_by_direction_mₑ": {"in the ab plane": 0.4, "along c": "over 50"}, "hole_density_of_states_mass_mₑ": 2.7, "effective_density_of_valence_states_at_300_K_per_cm3": 1.1e+20, "valence_top_at": "X", "distance_to_the_next_valence_band_eV": 0.67}, "structure": {"cell": {"a": 4.073, "c": 10.04}, "sites": [["Bi", "2g", 0, 0, 0.2597], ["Ac", "1c", 0.5, 0.5, 0], ["O", "4i", 0, 0.5, 0.1578], ["At", "1d", 0.5, 0.5, 0.5]], "relaxed_in": "r²SCAN", "starting_structure": "a guess, made by putting other elements into another crystal's structure, with its cell estimated from like compounds, by learned potentials and a fit to DFT's volumes"}, "ground_state": {"method": "r²SCAN", "program": "dft", "energy_above_hull_meV_per_atom": 0, "magnetic_order": "none"}, "notes_on_the_results": {"notes": ["Spin–orbit coupling, which is left out, takes much of HSE06's gap, so the real masses may be far from these, and even several times lighter.", "Holes, whose edge lies at X: 0.40 mₑ in the ab plane and 290 along c, with a harmonic mean of 0.61. Their density-of-states mass, with all bands and valleys, is 2.72 mₑ. At the edge's own wavevector, the next band lies 0.92 eV lower. Among the states within 0.1 eV of the edge, that vertical distance falls to about 0.67 eV.", "Spin–orbit coupling may invert these bands, which would make these masses false.", "With spin–orbit coupling the valence top is at Γ, so the holes' masses may differ from these.", "The remaining notes are on the crystal's structure and ground state.", "At its size, the gap in r²SCAN is typically 20 to 40% too narrow, by our tests, and can be under half the real one."]}, "run_times": {"this_property": ["r²SCAN single point with band energies, 2 runs (8 atoms, 128 k-points): 15 s (bands at 40 k-points) and 22 s (bands at 125 k-points) on 4 vCPUs (Intel Xeon).", "r²SCAN single point with band energies, 4 runs (8 atoms, 128 k-points): from 11 s (bands at 249 k-points) to 15 s (bands at 320 k-points) on 16 vCPUs, summing to 48 s.", "BoltzTraP2, band interpolation and Boltzmann transport (8 atoms, 3 bands, 622 irreducible k-points): 13 s on 4 vCPUs (AMD EPYC).", "Together these used 16 vCPU-minutes."]}}